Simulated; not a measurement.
{"formula": "NaGaH3BP2O10", "space_group": "C2/c", "property": "Seebeck coefficient against doping and temperature", "of": {"carriers": "electrons"}, "method": {"name": "Boltzmann equation at a constant relaxation time, on HSE06's bands with spin–orbit coupling, as our own script fitted them to its levels and r²SCAN's", "program": "The DFT code and BoltzTraP2 26.3.1", "known_error": "In our only tests with gaps over 1 eV in r²SCAN, on three oxides and TiCoSb, whose gaps reach 2.2 eV, it fell short of all 14 measured coefficients, typically by a third. Our checks add no k-points between the lines that a note describes, so a value can occasionally be off by several times what they show, above all where many bands cross near an edge, as in a supercell."}, "notes": ["Each mass is that of one parabolic band with as many electrons and the same conductivity or Seebeck coefficient.", "The values without an axis are for grains of all orientations side by side. In so low a symmetry the axes are the conductivity's principal ones, which are found anew at each doping and temperature.", "While one sign of carrier conducts, the coefficient depends on how the relaxation time changes with energy, and not on its length. The second set of values has scattering in proportion to the density of states, which in doped crystals missed measurements by more, nearly always falling short, and sometimes had the wrong sign.", "The highest power factor is sought among the dopings of 10¹⁷ to 10²¹ per cm³ that give the coefficient the carriers' own sign, and leave the Fermi level within 0.5 eV of the gap.", "Doping only moves the Fermi level in the static crystal's bands, which is crude at 10²¹ per cm³. Phonon drag and polarons are left out, and whether the crystal can be so doped or so heated isn't calculated.", "The remaining notes are on the crystal's structure and ground state.", "The gap in r²SCAN is typically 20 to 30% too narrow, by our tests."], "caution": "The crystal's structure or ground state is in some doubt; see the notes after the results.", "values": {"net_doping_per_cm3": [1e+18, 1e+19, 1e+20, 1e+21], "seebeck_coefficient_microvolt_per_K": {"300 K": [-407, -216, -70, null], "600 K": [-498, -302, -127, null], "900 K": [-552, -355, -170, null]}, "seebeck_coefficient_with_scattering_by_density_of_states_microvolt_per_K": {"300 K": [-363, -175, -45, null], "600 K": [-450, -256, -89, null], "900 K": [-501, -305, -125, null]}, "seebeck_coefficient_by_axis_microvolt_per_K": {"best conducting": {"300 K": [null, -217, -71, null], "600 K": [-499, -303, -129, null], "900 K": [-554, -357, -173, null]}, "second": {"300 K": [-408, -216, -71, null], "600 K": [-498, -303, -128, null], "900 K": [-553, -356, -172, null]}, "third": {"300 K": [-406, -214, -68, null], "600 K": [-494, -298, -123, null], "900 K": [-545, -348, -163, null]}}, "conductivity_over_relaxation_time_1e18_per_ohm_m_s": {"300 K": [0.055, 0.55, 5.3, null], "600 K": [0.053, 0.53, 5.2, null], "900 K": [0.052, 0.52, 5.0, null]}, "conductivity_over_relaxation_time_by_axis_1e18_per_ohm_m_s": {"best conducting": {"300 K": [null, 0.62, 6.0, null], "600 K": [0.061, 0.61, 6.0, null], "900 K": [0.06, 0.6, 5.9, null]}, "second": {"300 K": [0.059, 0.59, 5.7, null], "600 K": [0.058, 0.58, 5.6, null], "900 K": [0.057, 0.56, 5.5, null]}, "third": {"300 K": [0.043, 0.43, 4.0, null], "600 K": [0.041, 0.41, 3.9, null], "900 K": [0.039, 0.39, 3.7, null]}}, "fermi_level_above_the_conduction_band_bottom_eV": {"300 K": [-0.06, 0.01, 0.15, null], "600 K": [-0.17, -0.04, 0.13, null], "900 K": [-0.3, -0.12, 0.1, null]}, "conductivity_mass_in_electron_masses": {"300 K": [0.51, 0.52, 0.54, null], "600 K": [0.53, 0.53, 0.55, null], "900 K": [0.54, 0.55, 0.56, null]}, "seebeck_mass_in_electron_masses": {"300 K": [0.51, 0.51, 0.52, null], "600 K": [0.52, 0.52, 0.52, null], "900 K": [0.52, 0.52, 0.53, null]}, "highest_power_factor_over_relaxation_time_1e10_W_per_m_K2_s": {"300 K": 3.0, "600 K": 8.4, "900 K": 15}, "doping_at_that_power_factor_per_cm3": {"300 K": 3e+19, "600 K": 9e+19, "900 K": 2e+20}, "seebeck_coefficient_at_that_power_factor_microvolt_per_K": {"300 K": -132, "600 K": -132, "900 K": -134}, "gap_of_these_bands_eV": 7.31}, "structure": {"cell": {"a": 10.395, "b": 8.114, "c": 9.074, "beta": 116.5}, "sites": [["Na", "4e", 0, 0.1351, 0.25], ["Ga", "4c", 0.25, 0.25, 0], ["H", "4d", 0.25, 0.25, 0.5], ["H", "8f", -0.0099, 0.3181, 0.9272], ["B", "4e", 0, 0.5298, 0.25], ["P", "8f", 0.2224, 0.0666, 0.6778], ["O", "8f", 0.0621, 0.3703, 0.9013], ["O", "8f", 0.1108, 0.4205, 0.2484], ["O", "8f", 0.1619, 0.1995, 0.5413], ["O", "8f", 0.1719, 0.1064, 0.11], ["O", "8f", 0.1743, 0.0983, 0.8105]], "relaxed_in": "r²SCAN", "starting_structure": "a measured one from the Crystallography Open Database"}, "ground_state": {"method": "r²SCAN", "program": "dft", "energy_above_hull_meV_per_atom": 0, "magnetic_order": "none"}, "notes_on_the_results": {"notes": ["The bands are r²SCAN's, corrected by a fit to HSE06's own levels at 36 k-points. Near the edges the fit misses a point that is left out of it by about 5 meV, on average.", "The bands have a gap of 7.31 eV, against a gap of 6.08 eV in r²SCAN with spin–orbit coupling.", "Within 0.3 eV of their bottom, the conduction bands have minima at Γ (one valley).", "The sums count the calculated bands' states within 1.2 eV of the band edges, with BoltzTraP2's limit on the Fermi function's argument (fd._FD_XMAX) set to 60. For the second set, our script finds the mean squared velocity at each energy in bins of 0.005 meV, on up to eight randomly shifted k-meshes.", "BoltzTraP2 interpolated the bands from 787 k-points that symmetry leaves distinct, and misses further points near the edges by about 1 meV. The crystal's lattice planes lie up to 8.1 Å apart, so each k-point near a band edge was put on a line of 16 across the zone, at right angles to those planes. As a check, the sums were repeated with lines of half as many, and with a Fourier series that is smoother from one line to the next, each time with other random shifts. That changes the given tables of Seebeck coefficients and conductivities by 5% or less, with a coefficient's size taken as at least 86 μV/K and at most 500. Any that it changes by over 5%, or doesn't give, is null, as is an axis's coefficient wherever its conductivity is. So is any mass or power factor that rests on one, or itself changes by over 10%, or whose best doping isn't settled.", "A Seebeck coefficient is also null where the Fermi level would lie over 0.5 eV beyond the gap, which wasn't calculated.", "The remaining notes are on the crystal's structure and ground state.", "Learned potentials relaxed some other structures of this formula and put them higher, and DFT didn't calculate them, so one may still be lower."]}, "run_times": {"this_property": ["r²SCAN+SOC single point with band energies, 5 runs (36 atoms, 32 k-points): from 13 s (bands at 8 k-points) to 69 s (bands at 77 k-points) on 16 vCPUs, summing to 2.9 min.", "Gaussian-process model of a hybrid's correction to the bands, 3 runs: 1 to 2 s each on 4 vCPUs (AMD EPYC), summing to 5 s.", "HSE06+SOC single point with band energies, 4 runs (36 atoms, 12 k-points, light settings): from 58 s to 5.0 min (both of those: bands at 9 k-points) on 32 vCPUs, summing to 12 min.", "r²SCAN+SOC single point with band energies, 9 runs (36 atoms, 32 k-points): from 68 s to 3.3 min (both of those: bands at 77 k-points) on 16 vCPUs (Intel Xeon), summing to 21 min.", "BoltzTraP2, band interpolation and Boltzmann transport, 3 runs (36 atoms, 16 bands): from 40 s (399 irreducible k-points) to 49 s (787 irreducible k-points) on 4 vCPUs (Intel Xeon), summing to 2.2 min.", "BoltzTraP2, band interpolation and search for valleys (36 atoms, 16 bands, 103 irreducible k-points): 3 s on 4 vCPUs (Intel Xeon).", "Together these used 13 vCPU-hours."]}}